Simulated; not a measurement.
{"material": "amorphous SiO₂/largely crystalline HfO₂ with an oxide layer of 75% Zr and 25% Sr", "family": "dipole layers between amorphous silica and largely crystalline hafnia", "design": {"dopant": "Sr", "codopant": "Zr", "share": 75}, "added_cations_1e14_per_cm2": {"Sr": 1.81, "Zr": 5.44}, "method": "Learned potentials made this structure. NEP89 quenched the two films, and PET-MAD relaxed them, and then, with every mass set to 25 u, melted the middle of the stack at 5000 K, held it at 3200 K for 4.5 ps, cooled it to 1400 K in 9 ps and then to 100 K, and relaxed it. r²SCAN at 500 eV (PAW, Γ point, dipole correction) then relaxed it for up to 12 steps, towards 0.12 eV/Å. Atoms tagged 0 stayed where the potentials put them, and those tagged 2 moved as one body. The undoped stacks' and crystalline oxides' values were calculated beforehand in the DFT code, with the same PAW files. A threshold shift is the vacuum step of a blank, which is the same stack with a layer of HfO₂, less this stack's.", "check_against_measurements": "This method missed its check: for six elements, differences between mean shifts were 0.32 V off, where 0.25 was allowed and predicting no change gives 0.44. That supports a large change's direction, and not its size. The other quantities are unchecked. Measured with Sr alone, in other stacks: the most negative of five caps of unknown dose (Kirsch et al., Applied Physics Letters, 2008), whose shifts were 0.25 to 0.6 V in size (Sivasubramani et al., VLSI Symposium 2007). No measured shift was compared for Zr.", "limits": "There is no silicon channel, gate metal or fixed charge, and the layer was put at the interface by hand. The potentials have no explicit long-range electrostatics. PET-MAD's energies favour large dipoles more than r²SCAN's do, so it probably exaggerates differences between layers. The slab's free faces can set its gap. The melt's height is fixed by an assumed volume for each oxide, which the added thickness mostly repeats.", "note": "This is one small glass. Its step scatters from glass to glass by 0.6 to 1.2 V, depending on the layer, so only the mean of many is a prediction. A state's shares are as the DFT code divides it among the atoms, and another division would give other shares.", "zero_of_the_shifts": "The blank only adds HfO₂ to HfO₂, which should shift nothing, yet its vacuum step lies 0.26 ± 0.05 V from that of the stack with no layer, for an unknown cause. So the zero of these shifts is unsure by about that much, and those from the blank were mostly more negative than the measured ones.", "threshold_shift_of_all_cells_V": {"mean": -0.429, "standard_error": 0.064, "cells": 127, "mean_from_the_stack_with_no_layer": -0.161}, "r2SCAN": {"vacuum_step_hafnia_less_silica_eV": -1.964, "slab_gap_eV": 4.275, "highest_filled_state_shares": {"O": 0.96, "Si": 0.02, "Hf": 0.01, "Zr": 0.01, "Sr": 0.0}, "lowest_empty_state_shares": {"O": 0.36, "Si": 0.0, "Hf": 0.19, "Zr": 0.44, "Sr": 0.0}, "threshold_shift_V": 0.04, "largest_force_left_eV_per_angstrom": 0.096, "dopants": {"Sr": {"effective_coordination_number": 4.61, "oxygen_bond_angstrom": 2.483, "share_of_its_oxygens_on_Si": 0.5, "share_of_its_oxygens_on_Hf": 0.62}, "Zr": {"effective_coordination_number": 5.18, "oxygen_bond_angstrom": 2.089, "share_of_its_oxygens_on_Si": 0.4, "share_of_its_oxygens_on_Hf": 0.48}}, "Si_O_Si_bridges": 42, "oxygens_on_one_Si": 12, "O_O_bonds": 0}, "structure_from_the_learned_potentials": {"cell_angstrom": [10.5, 10.5, 29.0], "elements": "O O O O O Si O Si O O O O Si O Si O Si O Si O O O O Si O Si Si Si O Si O O O Si O Si Si O Si Si O O Si O O Si O Si O O O O O O O Si Si O O O O Si O O O O O O Si O O Si O O O O Hf O Hf Hf Hf Hf O O O O O O O Hf O O O O O O Hf O Hf Hf O O O O O O Hf O O O O Hf O Hf O O O Hf O Hf O O O O Hf O O O O O Hf Hf Hf O O Hf Hf O O Hf O Hf Hf Hf O Zr O Zr O O O O O Sr Zr O Zr O O Sr Zr O O O O Zr", "tags": "1110100010101001100111111110100100011111110100100011001110100000010000101121112222212122212111212212111121221121212122222211221222121111121121121111111111111111111111", "positions_angstrom": [[3.698, 2.101, 10.0], [2.19, 8.132, 10.133], [6.136, 5.718, 12.194], [7.817, 4.798, 7.985], [0.239, 5.928, 13.97], [1.522, 1.25, 6.234], [5.402, 3.393, 7.728], [4.64, 0.647, 6.365], [7.991, 1.41, 14.6], [2.52, 8.545, 5.414], [4.096, 4.671, 9.749], [1.077, 5.396, 6.715], [4.295, 0.684, 9.427], [9.558, 6.74, 7.946], [8.636, 4.002, 6.829], [9.347, 1.027, 9.152], [2.198, 0.293, 13.628], [3.071, 0.876, 6.12], [10.462, 2.067, 8.588], [0.677, 0.793, 14.086], [2.119, 10.008, 12.186], [7.617, 6.517, 9.989], [6.469, 0.146, 12.759], [9.983, 7.169, 13.243], [9.507, 8.156, 14.44], [1.277, 8.925, 11.271], [6.496, 9.815, 11.369], [1.106, 8.886, 6.132], [8.587, 6.797, 12.443], [4.436, 5.568, 5.733], [0.708, 10.421, 5.671], [0.572, 2.747, 9.874], [4.964, 9.688, 5.732], [10.241, 6.297, 6.527], [1.336, 2.779, 5.629], [6.827, 0.272, 14.346], [5.614, 4.334, 12.921], [5.452, 0.542, 15.229], [3.522, 3.544, 10.781], [9.292, 0.209, 10.554], [4.57, 4.468, 14.179], [9.853, 5.058, 9.965], [2.011, 4.146, 6.261], [0.057, 9.692, 10.543], [1.316, 8.785, 7.758], [4.153, 4.334, 8.213], [2.04, 4.159, 11.169], [5.995, 3.208, 6.204], [0.04, 7.7, 5.749], [4.352, 5.691, 7.354], [0.625, 7.828, 12.282], [7.887, 9.913, 10.553], [7.597, 3.036, 6.098], [9.241, 5.176, 5.859], [3.0, 10.264, 9.199], [0.369, 4.024, 10.835], [7.203, 6.797, 11.564], [9.753, 3.099, 7.57], [2.771, 1.178, 16.421], [5.626, 4.54, 5.339], [3.855, 8.33, 7.653], [4.02, 8.399, 6.023], [4.667, 7.1, 5.287], [5.421, 1.825, 5.6], [1.115, 1.322, 7.779], [5.305, 10.448, 10.465], [2.792, 3.655, 7.614], [5.012, 0.698, 7.95], [2.661, 8.774, 8.675], [3.067, 4.83, 5.219], [4.684, 3.489, 11.9], [8.626, 5.834, 8.915], [3.989, 5.91, 18.064], [5.673, 5.659, 20.081], [2.21, 2.115, 23.78], [6.929, 5.814, 15.406], [3.951, 4.379, 19.589], [9.374, 6.513, 16.432], [7.46, 8.513, 23.353], [2.208, 5.927, 22.258], [0.46, 8.514, 23.355], [0.46, 3.263, 23.355], [7.46, 7.04, 21.965], [9.206, 0.447, 20.116], [0.459, 9.765, 21.77], [7.673, 8.154, 17.635], [0.46, 1.792, 21.965], [5.711, 7.368, 23.779], [0.46, 4.514, 21.772], [5.785, 6.928, 18.136], [9.208, 9.807, 23.726], [0.377, 8.137, 18.152], [2.239, 5.677, 20.045], [2.179, 4.064, 15.606], [9.209, 2.115, 23.779], [7.764, 3.081, 17.764], [3.96, 8.513, 23.356], [7.459, 1.79, 21.965], [7.809, 7.609, 15.625], [5.709, 5.926, 22.257], [3.173, 8.762, 17.75], [1.783, 6.813, 16.265], [9.071, 8.449, 19.835], [5.661, 2.967, 16.188], [2.209, 7.366, 23.781], [0.484, 5.541, 18.135], [5.708, 0.677, 22.254], [9.209, 7.366, 23.78], [5.717, 0.331, 20.201], [5.788, 3.165, 19.616], [3.957, 4.513, 21.774], [0.42, 9.509, 19.663], [7.459, 9.764, 21.769], [2.134, 7.007, 18.343], [3.958, 9.763, 21.772], [9.455, 3.664, 15.211], [2.207, 9.808, 23.729], [2.209, 0.678, 22.256], [0.46, 7.041, 21.966], [9.21, 0.678, 22.254], [5.709, 2.117, 23.78], [5.709, 4.558, 23.731], [7.267, 9.322, 14.857], [9.239, 5.654, 20.109], [7.459, 3.262, 23.355], [3.96, 1.791, 21.966], [3.836, 2.975, 18.009], [3.959, 7.039, 21.969], [7.457, 4.514, 21.772], [2.206, 4.558, 23.732], [7.478, 4.32, 19.663], [9.21, 5.927, 22.256], [7.373, 9.658, 19.606], [9.199, 3.127, 19.928], [7.419, 5.721, 18.231], [3.924, 9.627, 19.62], [2.135, 1.774, 18.289], [9.209, 4.556, 23.728], [5.65, 8.397, 19.444], [9.23, 1.714, 18.492], [5.71, 9.808, 23.728], [0.501, 4.241, 19.686], [9.226, 6.894, 18.45], [3.96, 3.262, 23.356], [10.24, 3.609, 12.274], [3.638, 2.776, 15.306], [9.296, 1.094, 11.907], [0.464, 5.23, 15.808], [0.439, 2.867, 18.049], [4.583, 0.313, 18.004], [6.937, 3.61, 13.524], [2.192, 8.394, 19.962], [2.222, 3.17, 19.879], [0.619, 9.246, 15.959], [5.835, 1.984, 17.977], [7.495, 0.56, 18.146], [4.167, 9.829, 16.237], [2.759, 9.603, 14.695], [0.331, 0.336, 18.065], [3.757, 6.491, 14.996], [9.691, 2.129, 13.526], [3.135, 1.612, 13.718], [2.282, 0.464, 19.909], [5.277, 7.956, 16.365], [6.371, 8.204, 11.667], [7.419, 3.861, 15.463]]}, "structure_after_r2SCAN": {"cell_angstrom": [10.5, 10.5, 29.0], "elements": "O O O O O Si O Si O O O O Si O Si O Si O Si O O O O Si O Si Si Si O Si O O O Si O Si Si O Si Si O O Si O O Si O Si O O O O O O O Si Si O O O O Si O O O O O O Si O O Si O O O O Hf O Hf Hf Hf Hf O O O O O O O Hf O O O O O O Hf O Hf Hf O O O O O O Hf O O O O Hf O Hf O O O Hf O Hf O O O O Hf O O O O O Hf Hf Hf O O Hf Hf O O Hf O Hf Hf Hf O Zr O Zr O O O O O Sr Zr O Zr O O Sr Zr O O O O Zr", "tags": "1110100010101001100111111110100100011111110100100011001110100000010000101121112222212122212111212212111121221121212122222211221222121111121121121111111111111111111111", "positions_angstrom": [[3.604, 2.117, 9.918], [2.196, 8.11, 10.104], [6.041, 5.745, 11.999], [7.817, 4.798, 7.985], [0.12, 5.942, 13.726], [1.522, 1.25, 6.234], [5.402, 3.393, 7.728], [4.64, 0.647, 6.365], [7.923, 1.507, 14.498], [2.52, 8.545, 5.414], [4.045, 4.698, 9.738], [1.077, 5.396, 6.715], [4.228, 0.705, 9.382], [9.558, 6.74, 7.946], [8.636, 4.002, 6.829], [9.304, 1.064, 9.098], [2.124, 0.374, 13.394], [3.071, 0.876, 6.12], [10.462, 2.067, 8.588], [0.621, 0.82, 13.943], [1.986, 10.106, 11.96], [7.562, 6.577, 9.879], [6.507, 0.24, 12.589], [9.889, 7.204, 13.039], [9.382, 8.243, 14.168], [1.198, 8.945, 11.12], [6.446, 9.849, 11.249], [1.106, 8.886, 6.132], [8.485, 6.808, 12.29], [4.436, 5.568, 5.733], [0.708, 10.421, 5.671], [0.576, 2.76, 9.861], [4.964, 9.688, 5.732], [10.241, 6.297, 6.527], [1.336, 2.779, 5.629], [6.772, 0.386, 14.179], [5.598, 4.346, 12.734], [5.344, 0.681, 14.941], [3.478, 3.535, 10.733], [9.225, 0.17, 10.437], [4.516, 4.495, 13.949], [9.83, 5.08, 9.961], [2.011, 4.146, 6.261], [-0.044, 9.617, 10.349], [1.316, 8.785, 7.758], [4.153, 4.334, 8.213], [2.02, 4.176, 11.175], [5.995, 3.208, 6.204], [0.04, 7.7, 5.749], [4.352, 5.691, 7.354], [0.57, 7.853, 12.136], [7.806, 9.906, 10.39], [7.597, 3.036, 6.098], [9.241, 5.176, 5.859], [2.942, 10.28, 9.159], [0.357, 4.044, 10.804], [7.107, 6.838, 11.425], [9.753, 3.099, 7.57], [2.691, 1.209, 16.083], [5.626, 4.54, 5.339], [3.855, 8.33, 7.653], [4.02, 8.399, 6.023], [4.667, 7.1, 5.287], [5.421, 1.825, 5.6], [1.115, 1.322, 7.779], [5.204, 10.458, 10.43], [2.792, 3.655, 7.614], [5.012, 0.698, 7.95], [2.661, 8.774, 8.675], [3.067, 4.83, 5.219], [4.721, 3.409, 11.756], [8.626, 5.834, 8.915], [3.898, 5.952, 17.687], [5.59, 5.756, 19.679], [2.132, 2.22, 23.37], [6.806, 5.88, 15.08], [3.862, 4.437, 19.192], [9.264, 6.576, 16.099], [7.381, 8.618, 22.944], [2.13, 6.031, 21.848], [0.381, 8.619, 22.946], [0.381, 3.367, 22.946], [7.381, 7.144, 21.556], [9.137, 0.537, 19.712], [0.38, 9.869, 21.361], [7.556, 8.217, 17.342], [0.382, 1.896, 21.556], [5.632, 7.473, 23.37], [0.382, 4.619, 21.363], [5.69, 6.975, 17.796], [9.129, 9.912, 23.317], [0.298, 8.199, 17.799], [2.149, 5.75, 19.658], [2.108, 4.101, 15.321], [9.13, 2.22, 23.369], [7.67, 3.146, 17.447], [3.882, 8.617, 22.947], [7.38, 1.895, 21.555], [7.691, 7.66, 15.32], [5.63, 6.031, 21.848], [3.104, 8.812, 17.395], [1.708, 6.872, 15.925], [9.0, 8.539, 19.475], [5.601, 3.048, 15.918], [2.13, 7.471, 23.372], [0.395, 5.614, 17.77], [5.63, 0.782, 21.845], [9.131, 7.471, 23.371], [5.659, 0.455, 19.778], [5.691, 3.26, 19.263], [3.879, 4.617, 21.364], [0.348, 9.592, 19.276], [7.38, 9.868, 21.36], [2.057, 7.071, 17.968], [3.879, 9.867, 21.362], [9.402, 3.698, 15.041], [2.128, 9.912, 23.32], [2.13, 0.782, 21.846], [0.381, 7.146, 21.557], [9.131, 0.783, 21.844], [5.631, 2.222, 23.37], [5.63, 4.663, 23.322], [7.192, 9.452, 14.73], [9.15, 5.727, 19.719], [7.381, 3.367, 22.946], [3.881, 1.895, 21.557], [3.752, 3.014, 17.64], [3.88, 7.144, 21.56], [7.378, 4.618, 21.363], [2.128, 4.662, 23.323], [7.401, 4.382, 19.275], [9.131, 6.032, 21.847], [7.294, 9.716, 19.194], [9.126, 3.195, 19.549], [7.331, 5.766, 17.836], [3.838, 9.69, 19.235], [2.027, 1.837, 17.897], [9.13, 4.661, 23.319], [5.554, 8.475, 19.085], [9.155, 1.785, 18.098], [5.631, 9.913, 23.319], [0.416, 4.302, 19.302], [9.141, 6.98, 18.096], [3.881, 3.367, 22.947], [10.188, 3.617, 12.209], [3.591, 2.833, 15.028], [9.273, 1.021, 11.808], [0.384, 5.227, 15.544], [0.351, 2.954, 17.652], [4.514, 0.347, 17.632], [6.936, 3.656, 13.318], [2.114, 8.47, 19.598], [2.133, 3.242, 19.489], [0.55, 9.285, 15.614], [5.75, 2.012, 17.673], [7.436, 0.612, 17.742], [4.124, 9.847, 15.888], [2.716, 9.648, 14.384], [0.254, 0.408, 17.668], [3.629, 6.546, 14.599], [9.622, 2.128, 13.393], [3.046, 1.696, 13.418], [2.194, 0.542, 19.515], [5.191, 7.988, 16.001], [6.292, 8.247, 11.584], [7.366, 3.952, 15.269]]}, "run_times": ["melt and quench of 2 cells with the learned potential PET-MAD, 64 runs (166 atoms): 2,000 to 5,212 s each on 4 vCPUs (AMD EPYC, Intel Xeon).", "r²SCAN relaxation, 128 runs (166 atoms): 101 to 847 s each on 16 vCPUs (AMD EPYC, Intel Xeon).", "HSE06 single point, 4 runs (166 atoms): 490 to 643 s each on 16 vCPUs (AMD EPYC)."]}